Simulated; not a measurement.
{"formula": "CeZnGa", "space_group": "P6_3/mmc", "property": "optical response and colour of a metal", "method": {"name": "r²SCAN", "program": "dft", "known_error": "In our tests on 21 metals, its reflectance near 633 nm missed the measured one by 4 percentage points in the median, but by 19 to 28 in copper, TiN and AuAl₂, and in an earlier test by 38 in VN."}, "notes": ["The spectrum is that of independent particles, without local fields or spin–orbit coupling. The free electrons' damping isn't calculated, but taken as 0.1 eV. The transitions between bands are smeared by 0.1 eV, and their lifetimes, which would smooth peaks and dips, are left out.", "A reflectance is a flat surface's at normal incidence, and the colour is that of its mirror reflection in daylight. They and ε are means over polarisations. The film is free-standing and has that mean ε, and the sunlight is AM1.5G. The sphere is far smaller than the wavelength, and a value for a range is a mean over photon energy.", "The lowest plasmon is taken as the first energy at which ε₁ rises through zero with an ε₂ under 2, or under 5 if that zero is sharp. The strongest peak of energy loss can lie far higher. Over 8 eV ε₁ often grazes zero, so the plasmon can be many eV wide, and another zero could have counted. Its energy hasn't been tested against measurement.", "The remaining notes are on the crystal's structure and ground state.", "A real form can lie above another if it is made at high pressure or temperature. DFT can also misrank two forms, as r²SCAN puts rutile above anatase, and hcp Co above bcc.", "r²SCAN leaves the 4f electron of trivalent Ce at the Fermi level, which can make an insulator a metal. A partly filled 4f shell has several states in r²SCAN, and a calculation can end in one that is up to 0.1 eV per atom above the lowest.", "r²SCAN can give a metal moments that are too large, or that the real one lacks, and can choose the wrong order."], "caution": "Some of these results are doubtful; see the notes after them.", "structure": {"cell": {"a": 4.476, "c": 7.66}, "sites": [["Ce", "2a", 0, 0, 0], ["Zn", "2c", "1/3", "2/3", 0.25], ["Ga", "2d", "1/3", "2/3", 0.75]], "relaxed_in": "r²SCAN", "starting_structure": "a calculated one from the Materials Project"}, "values": {"unscreened_plasma_energy_of_free_electrons_eV": 1.39, "polarisation_of_plasmon_and_onset": "across c", "lowest_plasmon_eV": 12.92, "interband_onset_eV": null, "reflectance_percent": {"450 nm": 38, "550 nm": 54, "633 nm": 54, "650 nm": 54}, "permittivity_at_633_nm": {"ε1": -1.1, "ε2": 19}, "interband_ε2": {"0.5 eV": 111, "0.75 eV": 47, "1 eV": 29, "1.25 eV": 29, "1.5 eV": 24, "2 eV": 18, "3 eV": 9.3, "5 eV": 11}, "plasmonic_quality_−ε1/ε2_at_633_nm": 0.06, "colour_CIELAB": {"L*": 78, "a*": -5, "b*": 15, "C*": 16}, "sunlight_absorbed_by_an_opaque_piece_percent": 46, "daylight_through_a_10_nm_film_percent": 29, "width_of_hyperbolic_range_eV": null, "absorption_of_a_small_sphere_in_water_um2_per_um3": {"400 to 700 nm": 20, "700 to 1350 nm": 5.5}, "mean_interband_ε2_from_800_to_2500_nm": 42}, "ground_state": {"method": "r²SCAN", "program": "dft", "energy_above_hull_meV_per_atom": 18, "magnetic_order": "antiferromagnetic"}, "notes_on_the_results": {"notes": ["The free electrons' plasma energy is 1.39 eV (1.6 across c and 0.9 along c). The plasmon is given for light polarised across c, where the crystal conducts best. That polarisation's ε₁ first rises through zero at 0.16 eV, but with an ε₂ of 84 that is too damped to count as a plasmon. The lowest zero that is sharp, or has little loss, is the plasmon at 12.92 eV.", "Up to 8 eV, the mean ε₂ of the transitions between bands has local peaks of 110 at 0.5 eV and 13 at 4.2 eV. For light polarised across c, the ε₂ of the transitions between bands is already over 1 at 0.3 eV, the lowest energy that is looked at, so no onset is given. A clear window, in which it stays under 1 just above the plasmon, is looked for only where the plasmon lies under 5 eV.", "Between 0.5 and 5 eV, a small sphere of it in water absorbs with its most prominent peak at 2.57 eV, where its cross-section for each volume is 28 μm² per μm³ and ε is −0.79 + 8.6i for the polarisation that absorbs most. By 5 eV that cross-section has risen further, to 53. The sphere's plasmon needs ε₁ near −3.5 and a small ε₂.", "From 0.55 eV to 1.37 eV, ε₁ is negative for one polarisation and positive for another, and that is the widest of several such stretches. But to count as hyperbolic it has to be larger in size than ε₂ in both, and no such range is 0.05 eV wide. Within that stretch it comes nearest at 1.00 eV, where ε is 16 + 30i across c and −21 + 27i along c.", "These are the figures of the magnetic order that is given, and can change much with that order. The plasma energy and colour can be far off if the moments are false. Correlation, which makes the electrons of a narrow f band heavier, is left out, so the real plasma energies are probably lower. Its magnetic order, with its orbitals, has less symmetry than the structure, and so adds to any difference between polarisations. Domains, or warmth, would average that part out. r²SCAN misplaces the f levels of Ce, so the transitions from or to them are unreliable.", "The order of its spins splits polarisations that the structure makes alike, so its contrast between polarisations and any hyperbolic range may owe something to that order, and aren't given as values.", "The remaining notes are on the crystal's structure and ground state.", "The crystal lies 18 meV per atom above another structure of this formula, one built by analogy with a form of ErZnGa, in space group P6_3mc."]}, "run_times": {"this_property": ["r²SCAN single point with independent-particle optics (12 atoms, 504 k-points, 123 empty bands, spin-polarised): 47 min on 16 vCPUs (AMD EPYC)."]}}